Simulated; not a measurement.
{"title": "A matched pair for the selective deposition of TiN: TiI₄, with no inhibitor, on Ru(0001) and on SiO₂", "precursor": "TiI₄ [titanium tetraiodide]", "series": ["Selective deposition: TiI₄ [titanium tetraiodide], with no inhibitor, on two surfaces. The first is each member in turn, and the second is amorphous SiO₂ with 4.1 OH per nm²", "Selective deposition: each precursor, with no inhibitor, on two surfaces. The first is bare Ru(0001), and the second is amorphous SiO₂ with 4.1 OH per nm²"], "method": "Plane-wave PAW DFT, on periodic slabs. Learned potentials quenched any glass and proposed the poses and paths, and r²SCAN+rVV10 refined the lowest, so it gives the structures, bond lengths and charges. The other functionals' energies are single points on those structures, with hybrids only where the slab has a gap. A lower pose or path may exist, and only a few sorts of first reaction were searched.", "known_errors": "Such calculations failed our test of whether they predict a measured selectivity. A kinetic rule, which we fixed beforehand, turned their energies into a call of growth on one surface, on the other, or with no selectivity. It was right for 22 of 50 published cases (44%), where always saying “no selectivity” is right for 25. Of the 25 selective cases it got 6 and had 3 backwards, and it called 9 of the other 25 selective. Where all the functionals agreed it was right for 19 of 38. On 24 further cases it got 11, as does that same guess. This tests the slabs, the energies and that rule together, and says nothing of any one energy's accuracy. The simpler comparisons of rates that are given here weren't tested themselves, and neither they nor the methods' agreement should be read as a forecast of whether or where a film grows. Each surface is one small, ideal patch, which is taken to stay as it is. A rate is that of the most reactive site that was found, however scarce, so a face with few such sites can seem as reactive as one with many. Steps, grain boundaries, dirt, later reactions, the precursor's decomposition in the gas and the growth of nuclei are left out, so a ratio of first steps' rates isn't a film's selectivity. This method's transition states missed our check against measurements: r²SCAN+rVV10 put 18 of 19, mostly of small molecules on silicon and metals, lower against the gas than experiments do, and was off by 0.38 eV on average (76% of their mean size, or 3.7 decades in a rate at 250 °C), and rev-vdW-DF2 by 0.30 eV (59%). A second check judged r²SCAN+rVV10's mean errors by pass marks that we fixed beforehand. Its measurements are mostly of small molecules, and its desorptions mostly of weakly bound ones, near 200 K. The 55 free-energy barriers to desorption from metals were 22% off, mostly too high, which passes, but is no better than guessing one value for all (rev-vdW-DF2 was 30% off, mostly too low, and misses). Without Au and Ag r²SCAN+rVV10's error is 32%, which would miss. The 31 on bare oxides and graphite were 18% off, which passes (rev-vdW-DF2 was 29% off, and misses). The 20 prefactors of desorption were 1.5 decades off, mostly too high, which only just passes, but is no better than guessing one value for all. The 16 free-energy barriers to a first reaction on metals were 26% off, mostly too low, which misses (rev-vdW-DF2 was 26% off, mostly too low, and misses). The 14 free-energy barriers to a layer's decomposition on metals were 51% off, mostly too high, which misses, and is no better than guessing one value for all (rev-vdW-DF2 was 50% off, and misses). The worst was four times too high, in a perfect layer that left its fragments no free site, and 3 more layers gave no value. The 10 chances that a precursor reacts at a collision were 4.2 decades off, too high in 8, which misses, and is no better than guessing one value for all (rev-vdW-DF2 was 4.0 decades off, too high in 8, and misses). About half of those references are our estimates from the dose that saturates a face, whereas the calculation is for its best site. The 12 chances that H₂ or CH₄ reacts at a collision with a metal were 1.6 decades off, too high in 12, which passes (rev-vdW-DF2 was 1.0 decades off, too high in 10, and passes). The 43 full layers' densities were 27% off, which misses. On metals the outcome was right for 42 of 43 molecules that react on heating, and 18 of 27 that leave whole, which misses. Another 5 of its slowest cases hadn't ended. No rate was checked for a precursor of Mo, Ru or Hf, on a native oxide, or for any precursor on a layer. The SiO₂ slab isn't in its lowest form. The values here count from the slab as it was prepared, unless they say otherwise.", "definitions": "Energies are electronic ones, in eV, with no zero-point term. A binding energy, a top and a reaction energy count from the surface and the molecule apart, and are negative where they lie lower. A reaction's top is its highest saddle, or what stands in for one, and its products may lie higher still. Its barrier is that top above the whole molecule's bound state, as it's given. No barrier was searched between that state and the gas or a path's start, so the desorption barrier is taken as the binding's size. A reaction's values are those of the site where its path was followed, and its product may lie lower at another. A table of the fastest reaction's rates takes each method's own fastest at each temperature. A star marks what is bound to the surface, and ·H a molecule or ligand that has taken up a hydrogen.", "rates": {"about": "Rates are by transition-state theory, from each named method's energies on r²SCAN+rVV10's structures, with a value for each temperature. The spread is the range of the methods' logarithms. rev-vdW-DF2 and optB88-vdW are close kin, so their agreement shows little. Gases are ideal, with their translation, rigid rotation, symmetry number and spin. Calculated vibrations are r²SCAN+rVV10's harmonic ones, of the whole molecule and of the surface's light atoms that it engages. A small imaginary one counts as real, and any under 50 cm⁻¹ is raised to that. Every site is taken to cover 0.2 nm², to match the calculated one, to ignore its neighbours and to trap each molecule that strikes it while it's empty. Desorption follows from that by detailed balance. “At once” marks a constant over kT/h, about 10¹³ s⁻¹, where this theory fails and no spread is given. A reaction's rate is how fast an unreacted site is converted for good, if that were its only reaction. A product can fall back until its by-product leaves, or until a further step uses it up, which is assumed to take a second. Only the time that a site spends unreacted is counted, so a rate can exceed that step's. The rate includes the wait for a molecule, so it can't exceed the collisions, and methods that all reach that limit may still differ on the barrier. Tunnelling, other conformers and a weakly bound molecule's free gliding are left out, so the spread isn't the whole error. These are single steps on an ideal face, and not rates of growth.", "celsius": [250, 400, 550], "pressures_Pa": {"precursor": 10}}, "surfaces": {"Ru(0001)": {"is": "bare Ru(0001)", "work_function_eV": {"r²SCAN+rVV10": 5.15}}, "SiO₂": {"is": "amorphous SiO₂ with 4.1 OH per nm²", "note": "This is one patch of 1.5 nm² of one glass, whose sites differ from each other and from other patches'. It has strained small rings, and hollows about 5 Å deep.", "slab's_band_edges_from_the_vacuum_eV": {"r²SCAN+rVV10": {"highest_filled": -8.15, "lowest_empty": -1.93}, "HSE06-D3(BJ)": {"highest_filled": -9.09, "lowest_empty": -1.75}}}}, "precursor_on_the_clean_surfaces": {"SiO₂": {"cell": "1.45 nm², 101 atoms before the gas, 1×1 k-points and 540 eV", "whole_molecule": {"held_by": "2 bonds between its Ti and the face's O and 1 hydrogen bond between its I and the face's H", "shortest_distances_Å": {"its Ti to the face's O": 2.2, "its I to the face's H": 2.68}, "its_most_stretched_bond": "Ti–I, by 7%", "bader_charge_of_the_bound_molecule_e": -0.02, "binding_energy_eV": {"r²SCAN+rVV10": -0.78, "rev-vdW-DF2": -0.57, "optB88-vdW": -0.82, "HSE06-D3(BJ)": -1.07, "ωB97M-V": -0.9, "spread": "0.50 eV (64%)"}, "vibrations": "calculated"}, "fastest_reaction_by_r²SCAN+rVV10_at_400_C": {"equation": "O–H* + TiI₄ → O–TiI₃* + HI", "sort": "exchange of its I with the face's O–H", "lengths_at_its_top_Å": {"O–H, parting": 1.11, "H–I, forming": 2.01, "Ti–O, forming": 1.94}, "barrier_eV": {"r²SCAN+rVV10": 0.43, "rev-vdW-DF2": 0.28, "optB88-vdW": 0.31, "HSE06-D3(BJ)": 0.44, "ωB97M-V": 0.6, "spread": "0.32 eV (74%)"}, "reaction_energy_with_the_by_product_in_the_gas_eV": {"r²SCAN+rVV10": -0.48, "rev-vdW-DF2": -0.46, "optB88-vdW": -0.64, "HSE06-D3(BJ)": -0.74, "ωB97M-V": -0.68, "spread": "0.28 eV (58%)"}, "desorption_barrier_of_the_by_product_eV": {"r²SCAN+rVV10": 0.24, "rev-vdW-DF2": 0.22, "optB88-vdW": 0.32, "HSE06-D3(BJ)": 0.34, "ωB97M-V": 0.26, "spread": "0.12 eV (50%)"}, "vibrations": "calculated", "log10_prefactor_per_second_at_400_C": 12.3, "notes_on_the_results": {"doubts": ["A path with a saddle 0.10 eV lower was passed over, for its poorer product or its other stages."]}}, "log10_rate_of_the_fastest_reaction_per_site_per_second": {"r²SCAN+rVV10": [1.4, 0.6, 0.2], "rev-vdW-DF2": [0.8, 0.1, -0.2], "optB88-vdW": [2.9, 1.8, 1.2], "HSE06-D3(BJ)": [3.8, 2.7, 1.9], "ωB97M-V": [0.9, 0.2, -0.1], "spread": [3.0, 2.6, 2.1]}}}, "comparison": {"about": "These are calculated steps on ideal slabs, and no forecast of whether or where a film grows, even where the methods agree. A rule that we built on such steps called 22 of 50 published cases of selective deposition rightly (44%), where always saying “no selectivity” gets 25. What follows comes from the same states as the rates above. The precursor's uptake is how often an empty site gains it for at least a second. Where the bound molecule stays that long, every collision is assumed to count, less any that a calculated saddle before that state turns back. Otherwise it's the collisions times the chance of its likeliest reaction that leaves its central atom there. It has a range where a product can fall back or carry that atom off, or where the whole molecule, if it ignored its neighbours, would fill most sites but leaves within a second, as the further step that uses that state up takes a second or no time. Where r²SCAN+rVV10 has a by-product leave within that second, its calculated exit is the further step, and gives no range.", "log10_of_the_precursor's_uptake_on_Ru(0001)_over_that_on_SiO₂": {"r²SCAN+rVV10": [2.6, 3.3, 3.7], "rev-vdW-DF2": [3.2, 3.8, 4.1], "optB88-vdW": [1.1, 2.1, 2.7], "spread": [2.1, 1.7, 1.4]}, "at_400_C": "By r²SCAN+rVV10, on Ru(0001) the precursor binds by 5.7 eV and stays, and is assumed to be taken up at every collision, which is an upper limit, as any barrier on its way in is left out. On SiO₂ the precursor is taken up by reacting (O–H* + TiI₄ → O–TiI₃* + HI), at about 10^1 s⁻¹. On SiO₂ that reaction may have an easier way than the one that is given, so the rate may be too low. Its calculated uptake is at least tenfold faster on Ru(0001) by all 3 methods. It's over 1 s⁻¹ on both by all 3 methods."}, "run_times": {"about": "Measured hours of all the calculations that this pair draws on, most of which other records share. A card is a GPU.", "programs": ["dft", "dft", "PET-MAD-S 1.6.0", "simple-dftd3 1.7"], "r²SCAN+rVV10": {"core_hours": 386.11}, "rev-vdW-DF2": {"core_hours": 10.8}, "optB88-vdW": {"core_hours": 7.63}, "HSE06-D3(BJ)": {"core_hours": 16.3}, "ωB97M-V": {"core_hours": 14.75, "card_hours": 0.01}, "searches, and other runs": {"core_hours": 42.14, "card_hours": 0.04}}}